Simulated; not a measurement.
{"formula": "AgPN2", "space_group": "I-42d", "property": "electronic permittivity and Born charges", "method": {"name": "HSE06 perturbation theory, with the ions held, on the structure from r²SCAN", "program": "dft", "known_error": "In our tests of HSE06 on 19 crystals without moments, the electronic permittivity was typically 2% from the measured one, and at worst 35% too low."}, "notes": ["The indices and the reflectance, at normal incidence, hold well below the gap and above the vibrations, and the polarisability is by Clausius and Mossotti's relation. A single permittivity is a mean over directions, and the single index and the reflectance follow from the mean electronic permittivity. The principal indices are listed lowest first, and the birefringence is their spread.", "Tensors have x along a and y in the plane of a and b, and a Born tensor is that of the atom at its site's listed position, with a row for each direction of the field.", "The structure's stability wasn't tested in HSE06.", "The remaining notes are on the crystal's structure and ground state.", "The gap in r²SCAN is typically 20 to 30% too narrow, by our tests."], "values": {"electronic_permittivity": 5.21, "refractive_index": 2.28, "principal_refractive_indices": [2.251, 2.299, 2.299], "birefringence": 0.048, "reflectance_below_the_gap": 0.153, "electronic_polarisability_Å3_per_formula_unit": 6.15, "electronic_permittivity_tensor": [[5.29, 0, 0], [0, 5.29, 0], [0, 0, 5.07]], "born_charges_e": [{"site": "Ag", "mean": 1.24, "tensor": [[1.33, -0.01, 0], [0.01, 1.33, 0], [0, 0, 1.06]]}, {"site": "P", "mean": 4.38, "tensor": [[4.41, -0.21, 0], [0.21, 4.41, 0], [0, 0, 4.33]]}, {"site": "N", "mean": -2.81, "tensor": [[-2.27, 0, 0], [0, -3.47, 1.04], [0, 0.99, -2.69]]}]}, "structure": {"cell": {"a": 4.868, "c": 7.447}, "sites": [["Ag", "4a", 0, 0, 0], ["P", "4b", 0, 0, 0.5], ["N", "8d", 0.3785, 0.25, 0.125]], "relaxed_in": "r²SCAN", "starting_structure": "a calculated one from the Alexandria database"}, "ground_state": {"method": "r²SCAN", "program": "dft", "energy_above_hull_meV_per_atom": 114, "magnetic_order": "none"}, "run_times": {"this_property": ["HSE06 single point (8 atoms, 3×3×3 k-mesh): 8 s on 16 vCPUs (AMD EPYC).", "HSE06 DFPT permittivity and Born charges with their ground state (8 atoms, 3×3×3 k-mesh, 4×4×4 k-mesh for the field's response in a reduced basis, 8×8×8 k-mesh for the sum of the electric susceptibility, 3×3×3 k-mesh for the exact exchange in that response): 3.6 min on 16 vCPUs (AMD EPYC).", "Together these used 59 vCPU-minutes."]}}